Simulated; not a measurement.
{"formula": "YNbO2(TeO3)2", "space_group": "Cmce", "property": "elastic stiffness", "method": {"name": "r²SCAN, from the stresses under small strains with the atoms relaxed, at 0 K", "program": "dft", "known_error": "In our tests of r²SCAN on semiconductors and insulators without moments, the bulk modulus was typically 6% from the measured one (167 crystals), and the shear modulus 4%, mostly too high (57)."}, "notes": ["The values leave out spin–orbit coupling.", "The remaining notes are on the crystal's structure and ground state.", "The gap in r²SCAN is typically 20 to 30% too narrow, by our tests."], "caution": "Some of these results are doubtful; see the notes after them.", "structure": {"cell": {"a": 7.616, "b": 8.015, "c": 21.968}, "sites": [["Y", "8d", 0.2476, 0, 0], ["Nb", "8e", 0.25, 0.0043, 0.25], ["Te", "8f", 0, 0.1781, 0.1307], ["Te", "8f", 0, 0.1922, 0.3936], ["O", "8e", 0.25, 0.2793, 0.25], ["O", "8f", 0, 0.0153, 0.5645], ["O", "8f", 0, 0.0289, 0.2703], ["O", "8f", 0, 0.0707, 0.0555], ["O", "16g", 0.1858, 0.0403, 0.1605], ["O", "16g", 0.1902, 0.2424, 0.9432]], "relaxed_in": "r²SCAN", "starting_structure": "a calculated one from the Materials Project"}, "values": {"bulk_modulus_GPa": null, "shear_modulus_GPa": null, "young_modulus_GPa": null, "poisson_ratio": null, "elastically_stable": null, "elastic_constants_GPa": null, "density_g_per_cm3": 5.6}, "ground_state": {"method": "r²SCAN", "program": "dft", "energy_above_hull_meV_per_atom": 0, "magnetic_order": "none"}, "notes_on_the_results": {"notes": ["A strain of about 1% moves atoms by up to 0.17 Å, too far for the stresses to be taken as linear in it, so there are no reliable elastic constants. The crystal is very soft along that motion, or unstable. Atoms of the site O3, counting that element's sites in the structure's order, move furthest, one of them roughly along b, under the strain ε₁ = −1%, ε₄ = −1.5% (x along a and y in the plane of a and b).", "A linear fit to the stresses all the same gives, in GPa, C₁₁ = 210, C₁₂ = 48.8, C₁₃ = 34.4, C₂₂ = 141, C₂₃ = 29.8, C₃₃ = 96.4, C₄₄ = 45.9, C₅₅ = 42.1, C₆₆ = 23.7 (atoms relaxed under strains of about 1%, x along a and y in the plane of a and b). Hill's mean of those gives a bulk modulus of 70.6 GPa and a shear modulus of 41.9 GPa. These numbers may be far off, and don't count as results."]}, "run_times": {"this_property": ["r²SCAN relaxation in a fixed cell for the elastic constants, 5 runs (48 atoms, 32 k-points): from 36 s (6 steps) to 1.7 min (8 steps) on 16 vCPUs (AMD EPYC), summing to 5.8 min.", "r²SCAN relaxation in a fixed cell for the elastic constants (48 atoms, 32 k-points, 7 steps): 5 s on one H100 GPU.", "Together these used 94 vCPU-minutes and 5 s of an H100."]}}